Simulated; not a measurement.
{"series": "Capture at the (+6/+5) level of interstitials in monoclinic HfO₂", "what_changes": "the atom that is put in", "about": "These values are gathered from the members' own records, and the series may have further members that aren't given here. A pair of members is compared in the methods that have both. The methods disagree on it if two put it in opposite orders, each by more than any stated margin, and it's otherwise too close to tell if one is within that margin. Signs are counted likewise. A percentage is null where the mean size is within the margin. Agreement between methods doesn't show that they're right.", "quantities": [{"quantity": "the level above the valence band, in eV", "methods_and_checks": ["DFT, in supercells of 120 to 224 sites, with the screened hybrid HSE06, r²SCAN with 1/ε∞ of exact exchange (DD-r²SCAN), the middle-range hybrid HISS and plain r²SCAN. Each has its own band edges and its own curves, along the line between the two charges' minima. A small v is a vacancy. HSE06's levels passed their lab check, missing 55 measured ones, mostly in Si, Ge and GaN, by 0.13 eV on average (10% of the gap), while HISS's and r²SCAN's failed it. HSE06's differences within a host missed by 0.14 eV, nearly their own mean size, its only three in oxides were about 0.4 eV too shallow, and no gate oxide or silicon nitride was checked."], "members": [{"member": "Mo_i", "note": "Its own record has further notes. It's outside the gap in r²SCAN.", "HSE06": 0.31, "DD-r²SCAN": 0.6, "HISS": 0.5, "r²SCAN": -0.19}, {"member": "W_i", "note": "Its own record has further notes.", "HSE06": 0.96, "DD-r²SCAN": 1.29, "HISS": 1.28, "r²SCAN": 0.36}], "agreement": {"margin": 0.03, "all methods": {"on_each_member's_sign": {"agree": 1, "disagree": 1}, "on_each_pair's_order": {"agree": 1, "disagree": 0}}, "DD-r²SCAN against HSE06": {"on_each_member's_sign": {"agree": 2, "disagree": 0}, "on_each_pair's_order": {"agree": 1, "disagree": 0}, "mean_difference": 0.31, "mean_absolute_difference_as_percent_of_the_mean_size": 48.8, "mean_absolute_difference_in_changes_between_members_as_percent_of_their_mean_size": 6.2}, "HISS against HSE06": {"on_each_member's_sign": {"agree": 2, "disagree": 0}, "on_each_pair's_order": {"agree": 1, "disagree": 0}, "mean_difference": 0.255, "mean_absolute_difference_as_percent_of_the_mean_size": 40.2, "mean_absolute_difference_in_changes_between_members_as_percent_of_their_mean_size": 20.0}, "r²SCAN against HSE06": {"on_each_member's_sign": {"agree": 1, "disagree": 1}, "on_each_pair's_order": {"agree": 1, "disagree": 0}, "mean_difference": -0.55, "mean_absolute_difference_as_percent_of_the_mean_size": 86.6, "mean_absolute_difference_in_changes_between_members_as_percent_of_their_mean_size": 15.4}}}, {"quantity": "the mean of the two charges' relaxation energies, in eV", "methods_and_checks": ["DFT, in supercells of 120 to 224 sites, with the screened hybrid HSE06, r²SCAN with 1/ε∞ of exact exchange (DD-r²SCAN), the middle-range hybrid HISS and plain r²SCAN. Each has its own band edges and its own curves, along the line between the two charges' minima. A small v is a vacancy. These missed their lab check: 20 in HSE06, mostly in GaN, were too large by 0.17 eV on average (53% of their mean), as an offset and not a factor, though changes within a host were good to 28%."], "members": [{"member": "Mo_i", "note": "Its own record has further notes.", "HSE06": 0.9, "DD-r²SCAN": 0.93, "HISS": 0.99, "r²SCAN": 0.78}, {"member": "W_i", "note": "Its own record has further notes.", "HSE06": 0.94, "DD-r²SCAN": 0.98, "HISS": 1.02, "r²SCAN": 0.86}], "agreement": {"margin": 0.03, "all methods": {"on_each_member's_sign": {"agree": 2, "disagree": 0}, "on_each_pair's_order": {"agree": 0, "disagree": 0, "too_close_to_tell": 1}}, "DD-r²SCAN against HSE06": {"on_each_member's_sign": {"agree": 2, "disagree": 0}, "on_each_pair's_order": {"agree": 1, "disagree": 0}, "mean_difference": 0.035, "mean_absolute_difference_as_percent_of_the_mean_size": 3.8, "mean_absolute_difference_in_changes_between_members_as_percent_of_their_mean_size": 25.0}, "HISS against HSE06": {"on_each_member's_sign": {"agree": 2, "disagree": 0}, "on_each_pair's_order": {"agree": 0, "disagree": 0, "too_close_to_tell": 1}, "mean_difference": 0.085, "mean_absolute_difference_as_percent_of_the_mean_size": 9.2, "mean_absolute_difference_in_changes_between_members_as_percent_of_their_mean_size": 25.0}, "r²SCAN against HSE06": {"on_each_member's_sign": {"agree": 2, "disagree": 0}, "on_each_pair's_order": {"agree": 1, "disagree": 0}, "mean_absolute_difference_as_percent_of_the_mean_size": 10.9, "mean_absolute_difference_in_changes_between_members_as_percent_of_their_mean_size": 100.0}}}, {"quantity": "the classical barrier to capturing a hole, in eV, where the level is in the gap and the curves give one under 2.5", "methods_and_checks": ["DFT, in supercells of 120 to 224 sites, with the screened hybrid HSE06, r²SCAN with 1/ε∞ of exact exchange (DD-r²SCAN), the middle-range hybrid HISS and plain r²SCAN. Each has its own band edges and its own curves, along the line between the two charges' minima. A small v is a vacancy. These missed their lab check: half of 16 in HSE06 were 0.12 to 2.3 eV where the measured activation energy is under 0.09, so a high one doesn't show that the real capture is slow."], "members": [{"member": "Mo_i", "note": "Its own record has further notes.", "DD-r²SCAN": 0.03, "HISS": 0.06}, {"member": "W_i", "note": "Its own record has further notes.", "HSE06": 0.0, "DD-r²SCAN": 0.03, "HISS": 0.02, "r²SCAN": 0.07}]}]}